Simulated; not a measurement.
{"formula": "ReSbOF10", "space_group": "Cmmm", "property": "effective masses", "method": {"name": "r²SCAN+rVV10 without spin–orbit coupling or phonons, as the bare bands' conductivity masses, averaged over each edge's carriers at 300 K", "program": "The DFT code and BoltzTraP2 26.3.1"}, "notes": ["A carrier's mass is the harmonic mean over directions.", "The distance to the next band is the least at one k-point, among the states within 0.1 eV of the edge.", "A density-of-states mass gives the effective density of states at 300 K, and can lie under the conductivity mass where a band isn't parabolic.", "Spin–orbit coupling on its heavy atoms can change the masses markedly.", "Values are capped at 50 mₑ. A heavier mass is only rough, and the interpolation's noise can make it far too light.", "Coordinates of k are in the reciprocal axes of the conventional cell.", "The remaining notes are on the crystal's structure and ground state.", "In a crystal of molecules, the gap in r²SCAN+rVV10 was typically 35 to 45% narrower than by G₀W₀ in our tests."], "values": {"electron_mass_mₑ": "over 50", "electron_masses_by_direction_mₑ": {"along c": 33, "along b": "over 50", "along a": "over 50"}, "electron_density_of_states_mass_mₑ": 25, "effective_density_of_conduction_states_at_300_K_per_cm3": 3.1e+21, "conduction_bottom_at": "zone-boundary point k = (0, 1, 0.5)", "distance_to_the_next_conduction_band_eV": 0.0, "hole_mass_mₑ": 23, "hole_masses_by_direction_mₑ": {"along a": 14, "along c": 25, "along b": "over 50"}, "hole_density_of_states_mass_mₑ": 13, "effective_density_of_valence_states_at_300_K_per_cm3": 1.2e+21, "valence_top_at": "Γ", "distance_to_the_next_valence_band_eV": 0.0}, "structure": {"cell": {"a": 10.438, "b": 11.473, "c": 6.472}, "sites": [["Re", "4g", 0.2005, 0, 0], ["Sb", "4j", 0, 0.3205, 0.5], ["O", "4g", 0.3587, 0, 0], ["F", "2a", 0, 0, 0], ["F", "2c", 0.5, 0, 0.5], ["F", "4j", 0, 0.1578, 0.5], ["F", "8o", 0.1734, 0, 0.2769], ["F", "8p", 0.171, 0.1557, 0], ["F", "16r", 0.1268, 0.3333, 0.2962]], "relaxed_in": "r²SCAN+rVV10", "starting_structure": "a measured one from the Crystallography Open Database"}, "ground_state": {"method": "r²SCAN+rVV10", "program": "dft", "energy_above_hull_meV_per_atom": 0, "magnetic_order": "none"}, "notes_on_the_results": {"notes": ["Electrons, whose edge lies at the zone-boundary point k = (0, 1, 0.5): 33.1 mₑ along c, 170 along b and 400 along a, with a harmonic mean of 78. Their density-of-states mass, with all bands and valleys, is 24.8 mₑ. At the edge's own wavevector, the next band lies 0.04 eV higher. Among the states within 0.1 eV of the edge, that vertical distance falls to zero.", "Holes, whose edge lies at Γ: 13.9 mₑ along a, 25.2 along c and 57 along b, with a harmonic mean of 23.2. Their density-of-states mass, with all bands and valleys, is 13.2 mₑ. At the edge's own wavevector, the next band lies 0.12 eV lower. Among the states within 0.1 eV of the edge, that vertical distance falls to zero.", "The remaining notes are on the crystal's structure and ground state.", "Its volume ends 5% smaller than in the measured structure from which it began. The calculation leaves out thermal and zero-point expansion.", "The crystal's relaxation began in space group P2 with 26 atoms in the primitive cell, and ended within 0.03 Å of the higher symmetry of space group Cmmm."], "on_the_method": {"known_error": "We have no test on crystals of molecules or on bands as narrow as its electrons' and holes', whose masses depend strongly on the functional, and whose real carriers often hop as small polarons."}}, "run_times": {"this_property": ["r²SCAN+rVV10 single point with band energies, 4 runs (26 atoms, 24 k-points): from 28 s (bands at 46 k-points) to 82 s (bands at 320 k-points) on 16 vCPUs (Intel Xeon), summing to 4.0 min.", "BoltzTraP2, band interpolation and Boltzmann transport (26 atoms, 8 bands, 119 irreducible k-points): 4 s on 4 vCPUs (AMD EPYC).", "Together these used 65 vCPU-minutes."]}}